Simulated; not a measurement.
{"formula": "Sr2Ca6Mn8O21", "space_group": "P1", "property": "magnetic ground state among collinear orders", "method": {"name": "r²SCAN+U (U = 1.7 eV on Mn)", "program": "dft", "known_error": "On oxides and halides with a U in our tests, it told rightly whether a magnet has a net moment or is an antiferromagnet in 158 of 184, missed measured ordered moments by 0.3 μB on average, and gave an order to 10 of 11 that really have none. Its competing phases and elements may have used any of our builds. Put on one zero, their energies agreed within 0.13 meV per atom in nine of ten, but about one magnetic run in fifty ended in another state."}, "notes": ["The moments are spins alone, and a site's is that within a sphere whose radius is about 0.4 of its atom's shortest bond.", "A label such as Mn1 counts that element's sites, in the structure's order.", "The polarisation is averaged over about 0.1 eV."], "caution": "Some of these results are doubtful; see the notes after them.", "values": {"magnetic_order": "ferromagnetic", "kind_of_order_is_decided_in_this_method": false, "net_moment_μB_per_formula_unit": 30.0, "magnetisation_T": 0.79, "site_moments_μB": {"Mn1": 3.16, "Mn2": 3.02, "Mn3": 3.1, "Mn4": 3.3, "Mn5": 3.13, "Mn6": 3.07, "Mn7": 3.29, "Mn8": 3.15, "O13": 0.1, "O20": 0.1}, "spin_polarisation_at_fermi_level_percent": 100, "whole_band_gap_of_the_insulating_spin_eV": 2.68, "list_of_orders": [{"order": "parallel spins", "energy_meV_per_magnetic_atom": 0}, {"order": "spins opposed in none of the Mn4–Mn5 pairs at 3.36 Å, none of the Mn3–Mn6 pairs at 3.65 Å, all of the Mn6–Mn7 pairs at 3.68 Å, none of the Mn1–Mn3 pairs at 3.71 Å, none of the Mn2–Mn8 pairs at 3.75 Å and none of the Mn2–Mn4 pairs at 3.79 Å", "energy_meV_per_magnetic_atom": 0.8}, {"order": "spins opposed in all of the Mn4–Mn5 pairs at 3.36 Å, none of the Mn3–Mn6 pairs at 3.65 Å, none of the Mn6–Mn7 pairs at 3.68 Å, all of the Mn1–Mn3 pairs at 3.71 Å, none of the Mn2–Mn8 pairs at 3.75 Å and all of the Mn2–Mn4 pairs at 3.79 Å", "energy_meV_per_magnetic_atom": 7.2}, {"order": "spins opposed in all of the Mn4–Mn5 pairs at 3.36 Å, all of the Mn3–Mn6 pairs at 3.65 Å, all of the Mn6–Mn7 pairs at 3.68 Å, all of the Mn1–Mn3 pairs at 3.71 Å, all of the Mn2–Mn8 pairs at 3.75 Å and all of the Mn2–Mn4 pairs at 3.79 Å", "energy_meV_per_magnetic_atom": 98}]}, "structure": {"cell": {"a": 7.535, "b": 7.548, "c": 7.789, "alpha": 90.16, "beta": 93.13, "gamma": 90.5}, "sites": [["Sr", "1a", 0.005, 0.0012, -0.0061], ["Sr", "1a", 0.0226, 0.0093, 0.4808], ["Ca", "1a", 0.007, 0.4881, 0.4895], ["Ca", "1a", 0.4912, 0.5066, 0.9717], ["Ca", "1a", 0.4939, 0.0352, 0.9736], ["Ca", "1a", 0.5035, 0.0454, 0.4962], ["Ca", "1a", 0.4978, 0.5113, 0.4833], ["Ca", "1a", 1.0102, 0.4954, 0.9899], ["Mn", "1a", 0.2517, 0.7549, 0.7318], ["Mn", "1a", 0.259, 0.262, 0.2335], ["Mn", "1a", 0.263, 0.264, 0.7332], ["Mn", "1a", 0.283, 0.7609, 0.2431], ["Mn", "1a", 0.7274, 0.7567, 0.2286], ["Mn", "1a", 0.7483, 0.2644, 0.7399], ["Mn", "1a", 0.7552, 0.7523, 0.7519], ["Mn", "1a", 0.7616, 0.2612, 0.2419], ["O", "1a", 0.0107, 0.3008, 0.2334], ["O", "1a", 0.2024, 0.7219, 0.4692], ["O", "1a", 0.1993, 0.5028, 0.7613], ["O", "1a", 0.2991, 0.5105, 0.2041], ["O", "1a", 0.2454, 0.2377, 0.9755], ["O", "1a", 0.2515, 0.2846, 0.4888], ["O", "1a", 0.23, 0.009, 0.2557], ["O", "1a", 0.2895, 0.012, 0.7097], ["O", "1a", 0.296, 0.785, -0.0041], ["O", "1a", 0.5037, 0.7019, 0.7293], ["O", "1a", 0.5061, 0.3063, 0.7347], ["O", "1a", 0.512, 0.2257, 0.2379], ["O", "1a", 0.5336, 0.7889, 0.3568], ["O", "1a", 0.7154, 0.0074, 0.7607], ["O", "1a", 0.7818, 0.2307, 0.5027], ["O", "1a", 0.7952, 0.9981, 0.226], ["O", "1a", 0.7622, 0.2856, 0.9842], ["O", "1a", 0.7446, 0.5186, 0.2967], ["O", "1a", 0.8088, 0.5057, 0.7106], ["O", "1a", 0.7993, 0.7151, 0.0097], ["O", "1a", 1.0015, 0.8049, 0.7307]], "relaxed_in": "r²SCAN+U (U = 1.7 eV on Mn)", "starting_structure": "a calculated one from the Materials Project"}, "ground_state": {"method": "r²SCAN+U", "program": "dft", "energy_above_hull_meV_per_atom": 101}, "notes_on_the_results": {"notes": ["By their coarse meshes of k-points, the list's energies can be several meV off.", "The crystal's relaxation moved far from the starting structure.", "The magnetic order is undecided, since the lowest states are too close to rank with confidence. One of them has a net moment of 22.0 μB per formula unit, and the values are for another. The pairs that O bridges at over 140° are Mn–O–Mn at 3.65 to 3.98 Å (147 to 170°).", "This is the lowest state found from 50 collinear starts. The list's distances and energies, per Mn, are from rougher runs with fewer k-points, on the structure relaxed from parallel spins. The list leaves out further states, from +7.5 up.", "The electrons with a U may settle in several states, and this is the lowest that a search found in this cell.", "It is a half-metal, with its gap in the minority spin.", "The crystal comes out as a metal with its U, which suits insulators: a U favours moments, and an order of charges or orbitals that would open a gap can be missed."]}}